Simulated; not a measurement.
{"formula": "Sc2Co3Ge4", "space_group": "Cmce", "property": "electric field gradients and quadrupole couplings", "method": {"name": "r²SCAN", "program": "dft", "known_error": "In our tests on 74 crystals, none a known magnet or with a U, 83 quadrupole couplings lay typically 10% from the measured ones, but small ones can be far off, and in four salts with nearly degenerate d orbitals Fe's Mössbauer splittings were mostly 1.6 to 3 times too large."}, "notes": ["The gradients are for atoms at rest. Vzz is the tensor's principal value of largest size. A coupling is the size of eQVzz/h, for the isotope's tabulated quadrupole moment Q (Stone, IAEA, INDC(NDS)-0833, 2021). A site's number counts its element's sites in the structure's order.", "The gradients are those of the magnetic state, whose order, uneven filling of the orbitals or slight distortion can give a site a gradient or an asymmetry that the structure's symmetry forbids. Where it makes a site's atoms differ, the largest is given. An NQR line leaves out the hyperfine field of that order, which would split it.", "The remaining notes are on the crystal's structure and ground state.", "r²SCAN puts the magnetic metals Cr, Fe and Co too low in energy beside many of their compounds, so one that has been made can seem unstable, most of all where that element is among its competing phases."], "caution": "Some of these results are doubtful; see the notes after them.", "structure": {"cell": {"a": 5.372, "b": 13.868, "c": 6.99}, "sites": [["Sc", "8f", 0, 0.1129, 0.4067], ["Co", "4a", 0, 0, 0], ["Co", "8e", 0.25, 0.2722, 0.25], ["Ge", "8e", 0.25, 0.4429, 0.25], ["Ge", "8f", 0, 0.182, 0.0299]], "relaxed_in": "r²SCAN", "starting_structure": "a calculated one from the Alexandria database"}, "values": {"sites": {"Sc": {"Vzz_1e21_V_per_m2": -2.06, "asymmetry": 0.72, "Vzz_axis": "at 28° to its shortest bond (to Ge)", "isotope": "45Sc", "quadrupole_coupling_size_MHz": 11.0, "highest_NQR_line_MHz": 2.22}, "Co1": {"Vzz_1e21_V_per_m2": -2.94, "asymmetry": 0.88, "isotope": "59Co", "quadrupole_coupling_size_MHz": 29.9, "highest_NQR_line_MHz": 5.87}, "Co2": {"Vzz_1e21_V_per_m2": -3.54, "asymmetry": 0.73, "isotope": "59Co", "quadrupole_coupling_size_MHz": 36.0, "highest_NQR_line_MHz": 7.27}, "Ge1": {"Vzz_1e21_V_per_m2": 11.2, "asymmetry": 0.21, "isotope": "73Ge", "quadrupole_coupling_size_MHz": 53.0, "highest_NQR_line_MHz": 8.8}, "Ge2": {"Vzz_1e21_V_per_m2": -4.4, "asymmetry": 0.44, "isotope": "73Ge", "quadrupole_coupling_size_MHz": 20.8, "highest_NQR_line_MHz": 3.42}}}, "ground_state": {"method": "r²SCAN", "program": "dft", "energy_above_hull_meV_per_atom": 18, "magnetic_order": "antiferromagnetic"}, "notes_on_the_results": {"notes": ["At Co1, Co2, Ge1 and Ge2, a coarser mesh of k-points may change the gradient by up to a quarter, or by 0.04 × 10²¹ V/m² where it is small.", "Where the asymmetry is near 1, Vzz's sign and axis say little.", "The remaining notes are on the crystal's structure and ground state.", "DFT often gives a metal weak moments that the real one lacks, so this one's may not be real."]}, "run_times": {"this_property": ["r²SCAN single point with electric field gradients, 2 runs (18 atoms, spin-polarised): 1.9 min (360 k-points) and 5.7 min (756 k-points) on 16 vCPUs."]}}